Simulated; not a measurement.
{"formula": "ZnCr2GeO6", "space_group": "R3", "property": "electric field gradients and quadrupole couplings", "method": {"name": "r²SCAN+U (U = 1 eV on Cr)", "program": "dft", "known_error": "In our tests on 74 crystals, none a known magnet or with a U, 83 quadrupole couplings lay typically 10% from the measured ones, but small ones can be far off, and in four salts with nearly degenerate d orbitals Fe's Mössbauer splittings were mostly 1.6 to 3 times too large."}, "notes": ["The gradients are for atoms at rest. Vzz is the tensor's principal value of largest size. A coupling is the size of eQVzz/h, for the isotope's tabulated quadrupole moment Q (Stone, IAEA, INDC(NDS)-0833, 2021). A site's number counts its element's sites in the structure's order.", "The gradients are those of the magnetic state, whose order, uneven filling of the orbitals or slight distortion can give a site a gradient or an asymmetry that the structure's symmetry forbids. Where it makes a site's atoms differ, the largest is given. An NQR line leaves out the hyperfine field of that order, which would split it.", "The remaining notes are on the crystal's structure and ground state.", "In our tests on oxides, the gap in r²SCAN with a U missed measured ones by 0.5 eV on average, and was about as often too wide as too narrow.", "r²SCAN+U can choose the wrong magnetic order, or give one to a crystal that really has none."], "caution": "Some of these results are doubtful; see the notes after them.", "values": {"sites": {"Zn": {"Vzz_1e21_V_per_m2": 5.91, "asymmetry": 0.0, "Vzz_axis": "along c", "isotope": "67Zn", "quadrupole_coupling_size_MHz": 17.4, "highest_NQR_line_MHz": 5.23}, "Cr1": {"Vzz_1e21_V_per_m2": 0.74, "asymmetry": 0.0, "isotope": "53Cr", "quadrupole_coupling_size_MHz": 2.7, "highest_NQR_line_MHz": 1.35}, "Cr2": {"Vzz_1e21_V_per_m2": -0.165, "asymmetry": 0.0, "isotope": "53Cr", "quadrupole_coupling_size_MHz": 0.598, "highest_NQR_line_MHz": 0.299}, "Ge": {"Vzz_1e21_V_per_m2": 2.52, "asymmetry": 0.0, "isotope": "73Ge", "quadrupole_coupling_size_MHz": 11.9, "highest_NQR_line_MHz": 1.99}, "O1": {"Vzz_1e21_V_per_m2": -7.14, "asymmetry": 0.87, "isotope": "17O", "quadrupole_coupling_size_MHz": 4.42, "highest_NQR_line_MHz": 1.2}, "O2": {"Vzz_1e21_V_per_m2": -4.65, "asymmetry": 0.29, "isotope": "17O", "quadrupole_coupling_size_MHz": 2.88, "highest_NQR_line_MHz": 0.851}}}, "structure": {"cell": {"a": 5.007, "c": 13.548}, "sites": [["Zn", "3a", 0, 0, 0], ["Cr", "3a", 0, 0, 0.2141], ["Cr", "3a", 0, 0, 0.7197], ["Ge", "3a", 0, 0, 0.519], ["O", "9b", 0.0085, 0.3534, 0.791], ["O", "9b", 0.0512, 0.6827, 0.2836]], "relaxed_in": "r²SCAN+U (U = 1 eV on Cr)", "starting_structure": "a calculated one from the Alexandria database"}, "ground_state": {"method": "r²SCAN+U", "program": "dft", "energy_above_hull_meV_per_atom": 66, "magnetic_order": "ferromagnetic"}, "notes_on_the_results": {"notes": ["Where the asymmetry is near 1, Vzz's sign and axis say little."]}, "run_times": {"this_property": ["r²SCAN+U single point with electric field gradients (10 atoms, 8×8×8 k-mesh, spin-polarised): 24 s on 16 vCPUs (AMD EPYC)."]}}